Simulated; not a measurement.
{"series": "A free film of a compound in the phase polar orthorhombic (Pca2₁) with (101) faces, 8 layers of cations thick, in a 1×2 cell, at its crystal's own lattice, with 3 × (F⁻ added on the polarisation's positive face and O replaced by F on its negative one) in the cell", "what_changes": "the compound", "about": "These values are gathered from the members' own records, and the series may have further members that aren't given here. A pair of members is compared in the methods that have both. The methods disagree on it if two put it in opposite orders, each by more than any stated margin, and it's otherwise too close to tell if one is within that margin. Signs are counted likewise. A percentage is null where the mean size is within the margin. Agreement between methods doesn't show that they're right.", "quantities": [{"quantity": "the film's energy over the compound's usual crystal, against free HF and H2O at 0 K, in meV per cation", "methods_and_checks": ["Single points, in VASP unless another code is named, on r²SCAN+rVV10 structures that the learned potential PET-MAD searched, at 0 K with static nuclei. One-shot HSE06 is HSE06's energy and levels on r²SCAN+rVV10's orbitals, without self-consistency. It hasn't been checked against measurements. A search with twice the effort, from another seed, found a lower form, by over 0.02 J/m², in 3 of 34 films with an ending or moved ions that keep their phase. The largest gain was 0.09 J/m², or 8% of their mean surface energy. The records give the forms so found, but a film with no such start may have missed as much."], "members": [{"member": "HfO2", "note": "Its faces have over 11 μC/cm² of uncancelled charge. The bare film that its change counts from is only metastable, 0.27 J/m² over one that has left the phase, in r²SCAN+rVV10.", "r²SCAN+rVV10": 369.1, "r²SCAN": 319.0, "PBEsol": 304.9, "LDA": 345.0, "one-shot HSE06": 305.8}, {"member": "ZrO2", "note": "Its faces have over 11 μC/cm² of uncancelled charge. The bare film that its change counts from is only metastable, 0.24 J/m² over one that has left the phase, in r²SCAN+rVV10.", "r²SCAN+rVV10": 318.4, "r²SCAN": 273.2, "PBEsol": 268.7, "LDA": 306.7, "one-shot HSE06": 274.7}, {"member": "Hf0.5Zr0.5O2", "note": "Its faces have over 11 μC/cm² of uncancelled charge. The bare film that its change counts from is only metastable, 0.21 J/m² over one that has left the phase, in r²SCAN+rVV10.", "r²SCAN+rVV10": 341.3, "r²SCAN": 294.4, "PBEsol": 286.1, "LDA": 324.7, "one-shot HSE06": 291.5}], "agreement": {"margin": 3.0, "all methods": {"on_each_member's_sign": {"agree": 3, "disagree": 0}, "on_each_pair's_order": {"agree": 3, "disagree": 0}}, "r²SCAN against r²SCAN+rVV10": {"on_each_member's_sign": {"agree": 3, "disagree": 0}, "on_each_pair's_order": {"agree": 3, "disagree": 0}, "mean_difference": -47.4, "mean_absolute_difference_as_percent_of_the_mean_size": 13.8, "mean_absolute_difference_in_changes_between_members_as_percent_of_their_mean_size": 9.7}, "PBEsol against r²SCAN+rVV10": {"on_each_member's_sign": {"agree": 3, "disagree": 0}, "on_each_pair's_order": {"agree": 3, "disagree": 0}, "mean_difference": -56.4, "mean_absolute_difference_as_percent_of_the_mean_size": 16.4, "mean_absolute_difference_in_changes_between_members_as_percent_of_their_mean_size": 28.6}, "LDA against r²SCAN+rVV10": {"on_each_member's_sign": {"agree": 3, "disagree": 0}, "on_each_pair's_order": {"agree": 3, "disagree": 0}, "mean_difference": -17.5, "mean_absolute_difference_as_percent_of_the_mean_size": 5.1, "mean_absolute_difference_in_changes_between_members_as_percent_of_their_mean_size": 24.5}, "one-shot HSE06 against r²SCAN+rVV10": {"on_each_member's_sign": {"agree": 3, "disagree": 0}, "on_each_pair's_order": {"agree": 3, "disagree": 0}, "mean_difference": -52.3, "mean_absolute_difference_as_percent_of_the_mean_size": 15.2, "mean_absolute_difference_in_changes_between_members_as_percent_of_their_mean_size": 38.7}}}, {"quantity": "the film's gap, in eV", "methods_and_checks": ["Single points, in VASP unless another code is named, on r²SCAN+rVV10 structures that the learned potential PET-MAD searched, at 0 K with static nuclei. One-shot HSE06 is HSE06's energy and levels on r²SCAN+rVV10's orbitals, without self-consistency. The crystals' ionisation energies in HSE06, one-shot or self-consistent, against 9 from photoemission on oxides and GaN: 7% off on average (our mark is 10%), and 3 are too large in size; the changes between them are 71% off (mark 50%), and 24 of 27 go the right way. This missed our marks. A search with twice the effort, from another seed, found a lower form, by over 0.02 J/m², in 3 of 34 films with an ending or moved ions that keep their phase. The largest gain was 0.09 J/m², or 8% of their mean surface energy. The records give the forms so found, but a film with no such start may have missed as much. One-shot gaps are wider than self-consistent ones by 10% in TiO2, 32% in CeO2, and within 5% of them in our other compounds that had both."], "members": [{"member": "HfO2", "note": "Its faces have over 11 μC/cm² of uncancelled charge. The bare film that its change counts from is only metastable, 0.27 J/m² over one that has left the phase, in r²SCAN+rVV10.", "r²SCAN+rVV10": 3.63, "one-shot HSE06": 4.85}, {"member": "ZrO2", "note": "Its faces have over 11 μC/cm² of uncancelled charge. The bare film that its change counts from is only metastable, 0.24 J/m² over one that has left the phase, in r²SCAN+rVV10.", "r²SCAN+rVV10": 3.82, "one-shot HSE06": 4.99}, {"member": "Hf0.5Zr0.5O2", "note": "Its faces have over 11 μC/cm² of uncancelled charge. The bare film that its change counts from is only metastable, 0.21 J/m² over one that has left the phase, in r²SCAN+rVV10.", "r²SCAN+rVV10": 3.73, "one-shot HSE06": 4.9}], "agreement": {"margin": 0.05, "one-shot HSE06 against r²SCAN+rVV10": {"on_each_member's_sign": {"agree": 3, "disagree": 0}, "on_each_pair's_order": {"agree": 2, "disagree": 0, "too_close_to_tell": 1}, "mean_difference": 1.19, "mean_absolute_difference_as_percent_of_the_mean_size": 31.8, "mean_absolute_difference_in_changes_between_members_as_percent_of_their_mean_size": 26.3}}}, {"quantity": "the energy of the change from the bare film, against free HF and H2O at 0 K, in eV for each pair of charges", "methods_and_checks": ["Single points, in VASP unless another code is named, on r²SCAN+rVV10 structures that the learned potential PET-MAD searched, at 0 K with static nuclei. One-shot HSE06 is HSE06's energy and levels on r²SCAN+rVV10's orbitals, without self-consistency. It hasn't been checked against measurements. A search with twice the effort, from another seed, found a lower form, by over 0.02 J/m², in 3 of 34 films with an ending or moved ions that keep their phase. The largest gain was 0.09 J/m², or 8% of their mean surface energy. The records give the forms so found, but a film with no such start may have missed as much."], "members": [{"member": "HfO2", "note": "Its faces have over 11 μC/cm² of uncancelled charge. The bare film that its change counts from is only metastable, 0.27 J/m² over one that has left the phase, in r²SCAN+rVV10.", "r²SCAN+rVV10": -3.718, "r²SCAN": -3.611, "PBEsol": -3.354, "LDA": -3.521, "one-shot HSE06": -3.354}, {"member": "ZrO2", "note": "Its faces have over 11 μC/cm² of uncancelled charge. The bare film that its change counts from is only metastable, 0.24 J/m² over one that has left the phase, in r²SCAN+rVV10.", "r²SCAN+rVV10": -3.587, "r²SCAN": -3.485, "PBEsol": -3.196, "LDA": -3.398, "one-shot HSE06": -3.229}, {"member": "Hf0.5Zr0.5O2", "note": "Its faces have over 11 μC/cm² of uncancelled charge. The bare film that its change counts from is only metastable, 0.21 J/m² over one that has left the phase, in r²SCAN+rVV10.", "r²SCAN+rVV10": -3.531, "r²SCAN": -3.418, "PBEsol": -3.148, "LDA": -3.294, "one-shot HSE06": -3.119}], "agreement": {"margin": 0.03, "all methods": {"on_each_member's_sign": {"agree": 3, "disagree": 0}, "on_each_pair's_order": {"agree": 3, "disagree": 0}}, "r²SCAN against r²SCAN+rVV10": {"on_each_member's_sign": {"agree": 3, "disagree": 0}, "on_each_pair's_order": {"agree": 3, "disagree": 0}, "mean_difference": 0.107, "mean_absolute_difference_as_percent_of_the_mean_size": 3.0, "mean_absolute_difference_in_changes_between_members_as_percent_of_their_mean_size": 5.9}, "PBEsol against r²SCAN+rVV10": {"on_each_member's_sign": {"agree": 3, "disagree": 0}, "on_each_pair's_order": {"agree": 3, "disagree": 0}, "mean_difference": 0.379, "mean_absolute_difference_as_percent_of_the_mean_size": 10.5, "mean_absolute_difference_in_changes_between_members_as_percent_of_their_mean_size": 14.4}, "LDA against r²SCAN+rVV10": {"on_each_member's_sign": {"agree": 3, "disagree": 0}, "on_each_pair's_order": {"agree": 3, "disagree": 0}, "mean_difference": 0.208, "mean_absolute_difference_as_percent_of_the_mean_size": 5.7, "mean_absolute_difference_in_changes_between_members_as_percent_of_their_mean_size": 25.7}, "one-shot HSE06 against r²SCAN+rVV10": {"on_each_member's_sign": {"agree": 3, "disagree": 0}, "on_each_pair's_order": {"agree": 3, "disagree": 0}, "mean_difference": 0.378, "mean_absolute_difference_as_percent_of_the_mean_size": 10.5, "mean_absolute_difference_in_changes_between_members_as_percent_of_their_mean_size": 28.9}}}, {"quantity": "the vacuum's level beside the polarisation's negative face, over that beside its positive one, in eV", "methods_and_checks": ["Single points, in VASP unless another code is named, on r²SCAN+rVV10 structures that the learned potential PET-MAD searched, at 0 K with static nuclei. One-shot HSE06 is HSE06's energy and levels on r²SCAN+rVV10's orbitals, without self-consistency. It hasn't been checked against measurements. A search with twice the effort, from another seed, found a lower form, by over 0.02 J/m², in 3 of 34 films with an ending or moved ions that keep their phase. The largest gain was 0.09 J/m², or 8% of their mean surface energy. The records give the forms so found, but a film with no such start may have missed as much."], "members": [{"member": "HfO2", "note": "Its faces have over 11 μC/cm² of uncancelled charge. The bare film that its change counts from is only metastable, 0.27 J/m² over one that has left the phase, in r²SCAN+rVV10.", "r²SCAN+rVV10": -1.24, "r²SCAN": -1.24, "PBEsol": -1.13, "LDA": -1.11}, {"member": "ZrO2", "note": "Its faces have over 11 μC/cm² of uncancelled charge. The bare film that its change counts from is only metastable, 0.24 J/m² over one that has left the phase, in r²SCAN+rVV10.", "r²SCAN+rVV10": -0.14, "r²SCAN": -0.15, "PBEsol": -0.12, "LDA": -0.11}, {"member": "Hf0.5Zr0.5O2", "note": "Its faces have over 11 μC/cm² of uncancelled charge. The bare film that its change counts from is only metastable, 0.21 J/m² over one that has left the phase, in r²SCAN+rVV10.", "r²SCAN+rVV10": -0.31, "r²SCAN": -0.32, "PBEsol": -0.27, "LDA": -0.27}], "agreement": {"margin": 0.05, "all methods": {"on_each_member's_sign": {"agree": 3, "disagree": 0}, "on_each_pair's_order": {"agree": 3, "disagree": 0}}, "r²SCAN against r²SCAN+rVV10": {"on_each_member's_sign": {"agree": 3, "disagree": 0}, "on_each_pair's_order": {"agree": 3, "disagree": 0}, "mean_difference": -0.00667, "mean_absolute_difference_as_percent_of_the_mean_size": 1.2, "mean_absolute_difference_in_changes_between_members_as_percent_of_their_mean_size": 0.9}, "PBEsol against r²SCAN+rVV10": {"on_each_member's_sign": {"agree": 3, "disagree": 0}, "on_each_pair's_order": {"agree": 3, "disagree": 0}, "mean_difference": 0.0567, "mean_absolute_difference_as_percent_of_the_mean_size": 10.1, "mean_absolute_difference_in_changes_between_members_as_percent_of_their_mean_size": 8.2}, "LDA against r²SCAN+rVV10": {"on_each_member's_sign": {"agree": 3, "disagree": 0}, "on_each_pair's_order": {"agree": 3, "disagree": 0}, "mean_difference": 0.0667, "mean_absolute_difference_as_percent_of_the_mean_size": 11.8, "mean_absolute_difference_in_changes_between_members_as_percent_of_their_mean_size": 9.1}}}, {"quantity": "the polar shift in the film's middle, as a percentage of the crystal's", "methods_and_checks": ["Single points, in VASP unless another code is named, on r²SCAN+rVV10 structures that the learned potential PET-MAD searched, at 0 K with static nuclei. One-shot HSE06 is HSE06's energy and levels on r²SCAN+rVV10's orbitals, without self-consistency. It hasn't been checked against measurements. A search with twice the effort, from another seed, found a lower form, by over 0.02 J/m², in 3 of 34 films with an ending or moved ions that keep their phase. The largest gain was 0.09 J/m², or 8% of their mean surface energy. The records give the forms so found, but a film with no such start may have missed as much."], "members": [{"member": "HfO2", "note": "Its faces have over 11 μC/cm² of uncancelled charge. The bare film that its change counts from is only metastable, 0.27 J/m² over one that has left the phase, in r²SCAN+rVV10.", "r²SCAN+rVV10": 132.0}, {"member": "ZrO2", "note": "Its faces have over 11 μC/cm² of uncancelled charge. The bare film that its change counts from is only metastable, 0.24 J/m² over one that has left the phase, in r²SCAN+rVV10.", "r²SCAN+rVV10": 145.0}, {"member": "Hf0.5Zr0.5O2", "note": "Its faces have over 11 μC/cm² of uncancelled charge. The bare film that its change counts from is only metastable, 0.21 J/m² over one that has left the phase, in r²SCAN+rVV10.", "r²SCAN+rVV10": 146.0}]}]}